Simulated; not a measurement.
{"formula": "RbMgMnBr5", "space_group": "C2/c", "property": "effective masses", "method": {"name": "r²SCAN+U+rVV10 without spin–orbit coupling or phonons, as the bare bands' conductivity masses, averaged over each edge's carriers at 300 K", "program": "The DFT code and BoltzTraP2 26.3.1"}, "notes": ["A carrier's mass is the harmonic mean over directions.", "The distance to the next band is the least at one k-point, among the states within 0.1 eV of the edge.", "The moments are held in their order, which a real crystal may have lost at 300 K. Another order, even of nearly the same energy, can halve or double a heavy mass.", "Values are capped at 50 mₑ. A heavier mass is only rough, and the interpolation's noise can make it far too light.", "These masses can depend strongly on the U, and with the same U two codes differed by a quarter in one of our tests. Real carriers in such a crystal may hop as small polarons, which are left out.", "The remaining notes are on the crystal's structure and ground state.", "In our tests on five chlorides and bromides, the gap in r²SCAN with a U was up to 1.5 eV too narrow.", "r²SCAN+U+rVV10 can choose the wrong magnetic order, or give one to a crystal that really has none."], "caution": "Some of these results are doubtful; see the notes after them.", "values": {"electron_mass_mₑ": 0.59, "electron_masses_by_direction_mₑ": {"along c": 0.46, "normal to the bc plane": 0.63, "along b": 0.73}, "electron_density_of_states_mass_mₑ": 0.53, "effective_density_of_conduction_states_at_300_K_per_cm3": 9.6e+18, "distance_to_the_next_conduction_band_of_its_spin_eV": 0.21, "hole_mass_mₑ": 8.6, "hole_masses_by_direction_mₑ": {"at 12° from [101]": 4.2, "at 8° from [10−1]": 9.9, "along b": "over 50"}, "hole_density_of_states_mass_mₑ": 7.0, "effective_density_of_valence_states_at_300_K_per_cm3": 4.7e+20, "distance_to_the_next_valence_band_of_its_spin_eV": 0.0}, "structure": {"cell": {"a": 9.1, "b": 12.28, "c": 9.676, "beta": 110.63}, "sites": [["Rb", "4e", 0, 0.3466, 0.25], ["Mg", "4a", 0, 0, 0], ["Mn", "4e", 0, 0.6857, 0.25], ["Br", "4e", 0, 0.0711, 0.25], ["Br", "8f", 0.115, 0.1985, 0.601], ["Br", "8f", 0.1932, 0.4289, 0.9494]], "relaxed_in": "r²SCAN+U+rVV10 (U = 1.7 eV on Mn)", "starting_structure": "a calculated one from the Alexandria database"}, "ground_state": {"method": "r²SCAN+U+rVV10", "program": "dft", "energy_above_hull_meV_per_atom": 59, "magnetic_order": "antiferromagnetic"}, "notes_on_the_results": {"notes": ["Holes: 4.22 mₑ at 12° from [101], 9.87 at 8° from [10−1] and 97 along b, with a harmonic mean of 8.61. Their density-of-states mass, with all bands and valleys, is 7.04 mₑ. At the edge's own wavevector, the next band of its spin lies 0.06 eV lower. Among the states within 0.1 eV of the edge, that vertical distance falls to zero.", "The magnetic cell is twice as large as the crystal's primitive cell. That folds the bands, so the next band can be the same one, brought from another wavevector.", "A check of the slopes at some points suggests that the interpolation makes the holes about 10% too heavy."], "on_the_method": {"known_error": "We have no test on magnets or on bands as narrow as its holes', whose masses depend strongly on the functional and the U, and whose real carriers often hop as small polarons."}}, "run_times": {"this_property": ["r²SCAN+U+rVV10 single point with band energies, 7 runs (32 atoms, 48 k-points, spin-polarised): from 69 s (bands at 22 k-points) to 9.2 min (bands at 160 k-points) on 16 vCPUs, summing to 29 min.", "BoltzTraP2, band interpolation and Boltzmann transport (32 atoms, 36 bands, 246 irreducible k-points): 5 s on 4 vCPUs (AMD EPYC).", "Together these used 7.7 vCPU-hours."]}}